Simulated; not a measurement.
{"title": "The residual resistivity of Ru (hcp) with V on sites of Ru, 3.1 for each 100 of all its sites", "composition, at.%": {"Ru": 96.9, "V": 3.1}, "the perfect crystal": "Ru (hcp), P6_3/mmc (194)", "series": ["The residual resistivity of Ru (hcp) with V on sites of Ru", "The residual resistivity of Ru (hcp) with defects, about 3 for each 100 of all the crystal's sites", "The residual resistivity of metals with V on sites of the host, about 3 for each 100 of all the crystal's sites"], "method": "The Kubo–Greenwood formula, summed by our own script on the levels and velocities of plane-wave PAW DFT in VASP 6.6.1, in r²SCAN, PBEsol and LDA, all on structures that PBEsol relaxed at 400 eV on 2×2×2 k-points. Each method has one self-consistent run on each cell, on 8 other inequivalent k-points, at 400 eV, with a Gaussian smearing of 0.1 eV and the PBE PAW datasets V_pv and Ru. These cells have no spin, since PBEsol, begun with parallel moments, had kept none over 0.15 μB by the end of its relaxation, though its iterations can lose weak ones. A periodic cell conducts perfectly by itself, so each one's conductivity, as a mean over directions, was summed with an added scattering rate η of 0.1 to 0.5 eV (a Lorentzian's half width), and fitted to 1/(ρ + aη) + cη. The result is the cells' mean ρ, and the extrapolation is our own. The atoms are at rest, so it leaves out phonons, as well as grain boundaries, surfaces, spin–orbit coupling and localisation beyond the cell.", "structures found by": "Three supercells of different shapes each had 192 Ru sites. In each, 6 random Ru atoms were replaced by V. Each cell was shaken and relaxed on the learned potential PET-MAD, and PBEsol then relaxed its atoms and its cell. The disorder is frozen in, and wasn't annealed. We didn't calculate whether the crystal would hold so much, or would hold it in this form, so a real film may instead have other defects, clusters or a second phase.", "our tests": "We compared about 680 of our results with about 3 defects for each 100 sites, in PBEsol, with the dilute limit by another method and program, which they needn't match exactly. In hosts with ample carriers, about 530 defects with no spin gave a median of 0.99 times that limit, with four fifths between 0.78 and 1.22 times, and all between 0.3 and 2.5. Another 70 weak scatterers, whose limit is under 5 µΩ·cm, gave 0.8 to 2.3 times, and 34 that were run with spin 0.2 to 1.9. In semimetals and other hosts with few carriers, 46 gave 0.1 to 3.3 times. That leaves out the cases that we call unresolved and ten whose guests lay in another place, and no larger amount was compared. The functionals share these errors, so their spread is no bound on them.", "lab check": "This method narrowly passed its lab check on crystals. r²SCAN (or PBEsol, for three with moments) was off by a factor of 1.32 on average, where our limit for passing is 1.35, against the measured residual resistivities of 21 crystals with 2 to 26% of vacancies or solutes. It gave 0.6 to 1.3 times the measured value, but 3.5 times for one nitride whose perfect crystal is unstable. It put in the right order all ten pairs that differ only in amount, and whose measured values differ by over 20%. None had interstitials or exchanged atoms, and none was of NiAl, TiN, Ru, Mo, Rh or Ir.", "results": {"r²SCAN": {"the residual resistivity, in µΩ·cm": 6.7, "the same from each cell alone, µΩ·cm": [6.8, 7.1, 6.1], "the same from η of 0.2 to 0.6 eV, µΩ·cm": 7.3, "the same for the perfect crystal, which should give zero, µΩ·cm": 0.3, "states at the Fermi level, per eV and atom": 0.78, "the perfect crystal's states there": 0.83}, "PBEsol": {"the residual resistivity, in µΩ·cm": 6.4, "the same from each cell alone, µΩ·cm": [6.4, 6.9, 6.0], "the same from η of 0.2 to 0.6 eV, µΩ·cm": 7.1, "the same for the perfect crystal, which should give zero, µΩ·cm": 0.3, "states at the Fermi level, per eV and atom": 0.81, "the perfect crystal's states there": 0.85}, "LDA": {"the residual resistivity, in µΩ·cm": 6.3, "the same from each cell alone, µΩ·cm": [6.5, 6.6, 5.9], "the same from η of 0.2 to 0.6 eV, µΩ·cm": 7.0, "the same for the perfect crystal, which should give zero, µΩ·cm": 0.3, "states at the Fermi level, per eV and atom": 0.81, "the perfect crystal's states there": 0.86}}, "the methods' range, as % of their mean": 6, "the resistivity over the number of defects for each 100 of all the sites, µΩ·cm": {"r²SCAN": 2.1, "PBEsol": 2.0, "LDA": 2.0}, "each element's rough share of the states at the Fermi level within the atoms' spheres, in r²SCAN, %": {"Ru": 97, "V": 3}, "the relaxed cells, in PBEsol": {"density, g/cm³": 12.5, "the perfect crystal's density, g/cm³": 12.7, "swelling over the perfect crystal with as many sites, % by volume (unsure by 0.5 points or more)": -0.1, "the largest principal strain of any cell against the perfect crystal, at equal volumes, % (unsure by up to 2 points)": 0.1, "rms move of the atoms from their sites, Å": 0.01, "shortest and typical distance from an atom of the first element to the nearest of the second, Å": {"V–V": [2.69, 3.71], "V–Ru": [2.57, 2.6], "Ru–Ru": [2.59, 2.62]}}, "the first cell": {"vectors, Å": [[5.371, -9.302, -8.475], [10.741, 0.0, 8.475], [-5.371, -9.302, 8.476]], "atoms, Å": [["V", 0.0, -7.76, 1.06], ["V", 6.71, -8.52, -1.0], ["V", 6.71, -10.09, -3.24], ["V", 5.38, -1.55, 3.18], ["V", 8.05, -3.1, 5.29], ["V", 1.34, -3.88, -1.05], ["Ru", 1.34, -14.73, 1.07], ["Ru", 2.68, -15.5, 3.18], ["Ru", 0.0, -12.4, 1.06], ["Ru", 1.35, -13.18, 3.18], ["Ru", 0.0, -12.4, 5.3], ["Ru", 1.35, -13.18, 7.41], ["Ru", -1.34, -10.08, 5.3], ["Ru", 0.0, -10.85, 7.43], ["Ru", -2.68, -7.74, 5.3], ["Ru", -1.34, -8.53, 7.41], ["Ru", 2.69, -17.05, 1.05], ["Ru", 4.03, -17.83, 3.18], ["Ru", 4.03, -14.73, 5.3], ["Ru", 5.37, -15.5, 7.41], ["Ru", 2.69, -12.4, 1.06], ["Ru", 4.03, -13.18, 3.18], ["Ru", 2.68, -12.4, 5.3], ["Ru", 4.02, -13.18, 7.42], ["Ru", 1.34, -10.08, 1.06], ["Ru", 2.68, -10.85, 3.18], ["Ru", 1.34, -10.08, 5.3], ["Ru", 2.69, -10.85, 7.42], ["Ru", 1.33, -10.08, 9.54], ["Ru", 2.68, -10.87, 11.66], ["Ru", 1.34, -8.52, 3.17], ["Ru", 0.0, -7.76, 5.28], ["Ru", 1.34, -8.52, 7.41], ["Ru", 0.0, -7.75, 9.53], ["Ru", 1.34, -8.53, 11.65], ["Ru", -1.35, -5.43, 5.3], ["Ru", 0.0, -6.21, 7.42], ["Ru", 4.03, -14.72, 1.06], ["Ru", 5.37, -15.5, 3.18], ["Ru", 2.68, -12.4, -3.18], ["Ru", 4.03, -13.17, -1.06], ["Ru", 6.72, -14.72, 5.3], ["Ru", 8.06, -15.5, 7.42], ["Ru", 5.37, -12.4, 1.06], ["Ru", 6.71, -13.17, 3.17], ["Ru", 5.37, -12.41, 5.3], ["Ru", 6.71, -13.18, 7.42], ["Ru", 5.37, -12.4, 9.53], ["Ru", 6.72, -13.18, 11.67], ["Ru", 4.03, -10.07, -3.18], ["Ru", 5.38, -10.83, -1.07], ["Ru", 4.03, -10.08, 1.06], ["Ru", 5.36, -10.85, 3.18], ["Ru", 4.03, -10.07, 5.3], ["Ru", 5.37, -10.86, 7.42], ["Ru", 4.03, -10.08, 9.53], ["Ru", 5.37, -10.85, 11.65], ["Ru", 2.69, -7.75, -3.18], ["Ru", 4.03, -8.54, -1.06], ["Ru", 2.68, -7.74, 1.06], ["Ru", 4.03, -8.54, 3.18], ["Ru", 2.69, -7.75, 5.3], ["Ru", 4.03, -8.53, 7.42], ["Ru", 2.69, -7.75, 9.53], ["Ru", 4.03, -8.53, 11.65], ["Ru", 8.06, -17.05, 5.29], ["Ru", 9.4, -17.83, 7.42], ["Ru", 1.35, -5.42, 1.06], ["Ru", 2.69, -6.2, 3.18], ["Ru", 1.34, -5.43, 5.3], ["Ru", 2.68, -6.2, 7.41], ["Ru", 6.71, -14.73, 1.06], ["Ru", 8.06, -15.5, 3.18], ["Ru", 0.01, -3.1, 1.05], ["Ru", 1.34, -3.87, 3.17], ["Ru", 5.38, -12.4, -3.18], ["Ru", 6.71, -13.17, -1.07], ["Ru", 9.4, -14.73, 9.54], ["Ru", 0.0, -15.5, 3.18], ["Ru", 8.06, -12.4, 5.3], ["Ru", 9.4, -13.18, 7.42], ["Ru", 8.06, -12.4, 9.54], ["Ru", -1.34, -13.18, 3.18], ["Ru", 6.71, -10.07, 1.05], ["Ru", 8.06, -10.85, 3.18], ["Ru", 6.71, -10.08, 5.29], ["Ru", 8.06, -10.85, 7.42], ["Ru", 6.71, -10.08, 9.54], ["Ru", 8.05, -10.85, 11.65], ["Ru", 6.71, -10.08, 13.78], ["Ru", -2.7, -10.86, 7.41], ["Ru", 5.38, -7.77, -3.17], ["Ru", 5.37, -7.75, 1.06], ["Ru", 6.71, -8.53, 3.17], ["Ru", 5.37, -7.75, 5.3], ["Ru", 6.71, -8.53, 7.41], ["Ru", 5.37, -7.75, 9.53], ["Ru", 6.71, -8.53, 11.66], ["Ru", 5.37, -7.75, 13.77], ["Ru", -4.03, -8.53, 7.42], ["Ru", 4.03, -5.43, -3.17], ["Ru", 5.38, -6.2, -1.06], ["Ru", 4.02, -5.42, 1.06], ["Ru", 5.38, -6.2, 3.18], ["Ru", 4.03, -5.42, 5.29], ["Ru", 5.37, -6.2, 7.42], ["Ru", 4.02, -5.43, 9.54], ["Ru", 5.37, -6.2, 11.65], ["Ru", 9.4, -14.72, 5.3], ["Ru", 10.74, -15.5, 7.41], ["Ru", -2.69, -12.41, 5.3], ["Ru", 4.02, -3.88, -1.06], ["Ru", 2.68, -3.11, 1.05], ["Ru", 4.02, -3.87, 3.18], ["Ru", 2.68, -3.1, 5.29], ["Ru", 4.03, -3.87, 7.42], ["Ru", 8.05, -12.4, 1.06], ["Ru", 9.4, -13.18, 3.18], ["Ru", 1.34, -0.78, 1.07], ["Ru", 2.68, -1.56, 3.18], ["Ru", 8.05, -10.84, -1.06], ["Ru", 0.0, -17.06, 1.06], ["Ru", 6.71, -8.53, -5.29], ["Ru", 10.74, -12.4, 5.3], ["Ru", 1.34, -13.18, -1.06], ["Ru", 9.4, -10.07, 1.06], ["Ru", 10.74, -10.85, 3.17], ["Ru", 9.4, -10.08, 5.29], ["Ru", 10.74, -10.85, 7.42], ["Ru", 9.41, -10.08, 9.54], ["Ru", 0.0, -10.85, 3.18], ["Ru", 8.05, -7.77, -3.17], ["Ru", 9.4, -8.53, -1.06], ["Ru", 8.05, -7.75, 1.06], ["Ru", 9.4, -8.53, 3.18], ["Ru", 8.06, -7.75, 5.29], ["Ru", 9.41, -8.52, 7.42], ["Ru", 8.06, -7.75, 9.53], ["Ru", -1.34, -8.52, 3.17], ["Ru", 1.34, -14.74, 5.3], ["Ru", 8.05, -6.2, -1.06], ["Ru", 6.72, -5.43, 1.05], ["Ru", 8.06, -6.2, 3.19], ["Ru", 6.72, -5.43, 5.3], ["Ru", 8.06, -6.2, 7.41], ["Ru", 6.72, -5.43, 9.54], ["Ru", 8.06, -6.2, 11.64], ["Ru", 12.08, -14.73, 5.29], ["Ru", 2.69, -15.49, -1.06], ["Ru", 5.37, -3.09, 1.06], ["Ru", 6.72, -3.87, 3.18], ["Ru", 5.37, -3.09, 5.29], ["Ru", 6.72, -3.87, 7.41], ["Ru", 10.74, -12.4, 1.06], ["Ru", 12.09, -13.18, 3.18], ["Ru", -1.34, -10.08, 9.54], ["Ru", 9.4, -10.07, -3.18], ["Ru", 10.74, -10.85, -1.08], ["Ru", 12.08, -10.08, 5.29], ["Ru", 2.69, -10.85, -1.06], ["Ru", 10.74, -7.75, 1.06], ["Ru", 12.08, -8.53, 3.18], ["Ru", 10.74, -7.75, 5.31], ["Ru", 1.34, -8.52, -1.05], ["Ru", 9.4, -5.43, 1.06], ["Ru", 10.74, -6.2, 3.17], ["Ru", 9.39, -5.42, 5.3], ["Ru", 10.73, -6.2, 7.42], ["Ru", 9.39, -5.43, 9.53], ["Ru", -0.01, -6.21, 3.18], ["Ru", 2.68, -12.4, 9.56], ["Ru", 9.39, -3.87, 3.18], ["Ru", 9.39, -3.88, 7.41], ["Ru", 8.06, -3.1, 9.51], ["Ru", -1.35, -3.88, 3.18], ["Ru", 6.7, -0.78, 5.29], ["Ru", 8.06, -1.56, 7.41], ["Ru", 12.08, -10.08, 1.06], ["Ru", 13.43, -10.85, 3.18], ["Ru", 5.37, -17.06, 5.29], ["Ru", 12.08, -8.52, -1.06], ["Ru", 13.43, -7.75, 1.06], ["Ru", 4.04, -8.53, -5.3], ["Ru", 6.72, -14.73, 9.53], ["Ru", 13.43, -6.2, 3.18], ["Ru", 12.09, -5.42, 5.3], ["Ru", 2.68, -6.2, -1.06], ["Ru", 10.75, -3.09, 5.3], ["Ru", 4.03, -10.08, 13.77], ["Ru", 10.74, -1.55, 7.41], ["Ru", 14.77, -10.07, 1.06], ["Ru", 5.38, -10.85, -5.3]]}, "run_times": ["relaxations with the learned potential PET-MAD, and not DFT, 4 runs (192 atoms): 36 to 45 s each on 4 vCPUs (AMD EPYC).", "PBEsol test for moments, in VASP, 3 runs (192 atoms): 2,008 to 3,358 s each on 32 vCPUs (AMD EPYC, Intel Xeon).", "PBEsol relaxation, in VASP, 4 runs (192 atoms): 1,174 to 1,883 s each on 32 vCPUs (AMD EPYC, Intel Xeon).", "r²SCAN single point with optical matrix elements, in VASP, 6 runs (192 atoms): 1,785 to 3,893 s each on 32 vCPUs (AMD EPYC, Intel Xeon).", "PBEsol single point with optical matrix elements, in VASP, 6 runs (192 atoms): 1,512 to 3,813 s each on 32 vCPUs (AMD EPYC).", "LDA single point with optical matrix elements, in VASP, 6 runs (192 atoms): 1,938 to 3,692 s each on 32 vCPUs (AMD EPYC, Intel Xeon)."]}